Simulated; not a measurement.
{"formula": "Fe2O2(TeO3)", "space_group": "P2_1/c", "property": "surface energy and band edges", "of": {"face": "(1 0 -1)", "termination": "O, with O at 0.40 Å and Fe at 1.09 Å beneath it as cut"}, "method": {"name": "r²SCAN+U (U = 2.5 eV on Fe) on a slab", "program": "dft"}, "notes": ["The cut isn't flat, but goes round some atoms.", "The cut breaks 6.8 Te–O (1.89 to 1.95 Å) and 3.4 Fe–O (1.91 Å) bonds per nm², for the two new faces together.", "With a U, the d or f electrons at a face may have several states, and no other was sought.", "The slab is bare and stoichiometric. A learned potential (PET-OMat) chose its cut and starting positions, from which r²SCAN+U relaxed it.", "The values leave out spin–orbit coupling.", "The remaining notes are on the crystal's structure and ground state.", "In our tests on oxides, the gap in r²SCAN with a U missed measured ones by 0.5 eV on average, and was about as often too wide as too narrow.", "r²SCAN+U can choose the wrong magnetic order, or give one to a crystal that really has none."], "caution": "Some of these results are doubtful; see the notes after them.", "values": {"surface_energy_J_per_m2": null, "ionisation_energy_eV": null, "electron_affinity_eV": null}, "structure": {"cell": {"a": 7.699, "b": 4.955, "c": 10.878, "beta": 103.07}, "sites": [["Fe", "4e", 0.0322, 0.0634, 0.3675], ["Fe", "4e", 0.1838, 0.04, 0.0928], ["Te", "4e", 0.3582, 0.5513, 0.3359], ["O", "4e", 0.0519, 0.7505, 0.4847], ["O", "4e", 0.0945, 0.625, 0.7308], ["O", "4e", 0.2321, 0.1056, 0.6851], ["O", "4e", 0.2594, 0.2078, 0.9362], ["O", "4e", 0.4233, 0.6293, 0.6576]], "relaxed_in": "r²SCAN+U (U = 2.5 eV on Fe)", "starting_structure": "a calculated one from the Materials Project", "slab": {"atoms": 64, "thickness_A": 13.8, "surface_cell": {"a": 4.96, "b": 11.82, "gamma": 90.0}}}, "ground_state": {"method": "r²SCAN+U", "program": "dft", "energy_above_hull_meV_per_atom": 1, "magnetic_order": "antiferromagnetic"}, "notes_on_the_results": {"notes": ["More than 3.5 Å below the face, neighbouring atoms move 0.5 Å against each other as the slab relaxes, so it may no longer be a piece of this crystal. So its figures are unreliable, and none is given as a value."], "on_the_method": {"known_error": "None applies, since it gives no value."}}, "run_times": {"this_property": ["The learned potential PET-OMat, first guess at the structure, which DFT may not use (32 atoms): 11 s on 4 vCPUs (AMD EPYC).", "The learned potential PET-OMat, screening and relaxations of candidate slabs, 4 runs: from 90 s (at most 96 atoms, 1 face) to 8.8 min (at most 96 atoms, 12 faces) on 16 vCPUs (AMD EPYC), summing to 18 min.", "r²SCAN+U relaxation in a fixed cell, 7 runs (spin-polarised, cell with vacuum): from 57 s (32 atoms, 12 k-points, 8 steps) to 4.4 min (96 atoms, 8 k-points, 8 steps) on 16 vCPUs (AMD EPYC), summing to 17 min.", "r²SCAN+U single point, 13 runs (spin-polarised): from 19 s (32 atoms, 6 k-points, cell with vacuum) to 2.4 min (96 atoms, 10 k-points, cell with vacuum) on 16 vCPUs (AMD EPYC), summing to 12 min.", "r²SCAN+U single point with band energies, 4 runs (spin-polarised): from 14 s (32 atoms, 18 k-points, bands at 1 k-point) to 5.5 min (96 atoms, 10 k-points, bands at 22 k-points, cell with vacuum) on 16 vCPUs (AMD EPYC), summing to 14 min.", "HSE06 single point with band energies (32 atoms, 18 k-points, bands at 5 k-points, spin-polarised): 1.7 min on 16 vCPUs (AMD EPYC).", "HSE06 single point, 3 runs (6 k-points, spin-polarised, cell with vacuum): from 85 s (32 atoms) to 5.5 min (64 atoms) on 16 vCPUs (AMD EPYC), summing to 11 min.", "Together these used 20 vCPU-hours.", "These runs were for 4 cuts of its faces together."]}}